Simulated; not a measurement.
{"formula": "IrCl4F6", "space_group": "P2_1/c", "property": "Bader charges", "method": {"name": "r²SCAN+rVV10, with Bader's analysis of the density", "program": "our DFT code", "known_error": "In our tests on over 100 crystals, our DFT code's and VASP's mean charges of an element differed by 0.01 e in the median, and by about 0.3 e at most, in perchlorates, where our DFT code's match a calculation with all the electrons."}, "notes": ["A Bader charge is not an oxidation state: in a salt it's usually smaller, and in an alloy it also counts how the atoms share the space.", "Our own script averages the atoms' charges, and gives any maximum of the density on a bond between two like atoms of a non-metal or metalloid to those atoms.", "Electrons between the atoms, as in an electride, count as an atom's unless the density has a maximum there.", "The values leave out spin–orbit coupling.", "The remaining notes are on the crystal's structure and ground state.", "The crystal's molecules are separate and have unpaired electrons, so the run could miss a gap that needs those to stay on their own molecules, or the molecules to distort or pair up.", "Without a U, r²SCAN+rVV10 can turn an insulating oxide or halide with moments into a metal.", "The magnetic orders were compared without spin–orbit coupling, which is strong on Ir, and can change which is lowest.", "r²SCAN+rVV10 can give a metal moments that are too large, or that the real one lacks, and can choose the wrong order."], "caution": "The crystal's structure or ground state is in some doubt; see the notes after the results.", "structure": {"cell": {"a": 4.992, "b": 11.003, "c": 7.298, "beta": 95.97}, "sites": [["Ir", "2a", 0, 0, 0], ["Cl", "4e", 0.2052, 0.1447, 0.5361], ["Cl", "4e", 0.4774, 0.6518, 0.1048], ["F", "4e", 0.1113, 0.628, 0.3594], ["F", "4e", 0.1704, 0.573, 0.7108], ["F", "4e", 0.3101, 0.0864, 0.9664]], "relaxed_in": "r²SCAN+rVV10", "starting_structure": "a calculated one from the Materials Project"}, "values": {"mean_charges_e": {"Ir": 2.69, "Cl": 0.09, "F": -0.51}, "mean_basin_volumes_Å3": {"Ir": 10.2, "Cl": 25.7, "F": 14.4}}, "ground_state": {"method": "r²SCAN+rVV10", "program": "our DFT code", "energy_above_hull_meV_per_atom": 3, "magnetic_order": "ferromagnetic", "kind_of_order_is_decided_in_this_method": false}, "notes_on_the_results": {"notes": ["The remaining notes are on the crystal's structure and ground state.", "The magnetic order is undecided, since the lowest states are too close to rank with confidence.", "Spin–orbit coupling takes the ground state's density of states at the Fermi level from 0.30 to 0.53 per eV per atom. So large a change may come from a sharp peak, and is then unreliable."]}, "run_times": {"this_property": ["Our DFT code, r²SCAN+rVV10 single point with Bader charges (22 atoms, 288 k-points, spin-polarised): 1.7 min on 16 vCPUs (AMD EPYC)."]}}